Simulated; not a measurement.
{"formula": "FeF3", "space_group": "Fd-3m", "property": "dielectric response", "method": {"name": "r²SCAN+U (U = 2.5 eV on Fe) finite displacements for the vibrations and the Born charges, by forces and Berry phases, and HSE06 perturbation theory for the electronic permittivity, at 0 K, in its magnetic order and averaged over that order's domains", "program": "dft", "known_error": "In our tests of this method on magnetic insulators in which HSE06 gave a value, most of them with a U, the electronic permittivity was typically 5% from the measured one (12 crystals, whose mean errors reached 10%), and the static one typically 7% (15, many measured at room temperature, whose mean errors reached 21%)."}, "notes": ["Perturbation theory here doesn't take r²SCAN with spin, so the electronic permittivity is HSE06's, on the same structure.", "The indices and the reflectance, at normal incidence, hold well below the gap and above the vibrations, and the polarisability is by Clausius and Mossotti's relation.", "Tensors have x along a and y in the plane of a and b, and a Born tensor is that of the atom at its site's listed position, with a row for each direction of the field.", "The listed frequencies are harmonic, at Γ and transverse, with each degenerate set given once. Stability away from Γ wasn't calculated.", "The remaining notes are on the crystal's structure and ground state.", "A real form can lie above another if it is made at high pressure or temperature. DFT can also misrank two forms, as r²SCAN puts rutile above anatase, and hcp Co above bcc.", "In our tests on five chlorides and bromides, the gap in r²SCAN with a U was up to 1.5 eV too narrow. We have tested no fluoride, whose gap may be several eV too narrow.", "r²SCAN+U can choose the wrong magnetic order, or give one to a crystal that really has none."], "caution": "The crystal's structure or ground state is in some doubt; see the notes after the results.", "structure": {"origin_choice": 2, "cell": {"a": 10.363}, "sites": [["Fe", "16c", 0, 0, 0], ["F", "48f", 0.3106, 0.125, 0.125]], "relaxed_in": "r²SCAN+U (U = 2.5 eV on Fe)", "starting_structure": "a measured one from the Crystallography Open Database"}, "values": {"static_permittivity": 6.0, "electronic_permittivity": 2.11, "ionic_permittivity": 3.89, "refractive_index": 1.45, "principal_refractive_indices": [1.451, 1.451, 1.451], "birefringence": 0.0, "reflectance_below_the_gap": 0.034, "electronic_polarisability_Å3_per_formula_unit": 4.47, "static_permittivity_tensor": [[6.0, 0, 0], [0, 6.0, 0], [0, 0, 6.0]], "electronic_permittivity_tensor": [[2.11, 0, 0], [0, 2.11, 0], [0, 0, 2.11]], "born_charges_e": [{"site": "Fe", "mean": 3.66, "tensor": [[3.66, 0.49, 0.49], [0.49, 3.66, 0.49], [0.49, 0.49, 3.66]]}, {"site": "F", "mean": -1.22, "tensor": [[-0.69, 0, 0], [0, -1.49, 0.95], [0, 0.95, -1.49]]}], "infrared_active_frequencies_cm-1": [185, 233, 406, 479], "permittivity_that_each_adds": [2.15, 0.01, 0.7, 1.03], "other_optical_frequencies_cm-1": [96, 122, 135, 173, 195, 227, 298, 308, 346, 411, 413, 414, 488, 599], "highest_polar_longitudinal_frequency_cm-1": 630}, "measured": ["Measured on FeF3 (rhombohedral, R-3c): refractive index 1.54 (single crystal, at 525 nm)."], "ground_state": {"method": "r²SCAN+U", "program": "dft", "energy_above_hull_meV_per_atom": 31, "magnetic_order": "antiferromagnetic"}, "notes_on_the_results": {"notes": ["Of the 3.89 that the ions add to the mean permittivity, 2.15 comes from the vibration at 185 cm⁻¹ (kinetic energy 52% Fe and 48% F), 1.03 from that at 479 cm⁻¹ (80% F and 20% Fe) and 0.70 from that at 406 cm⁻¹ (74% Fe and 26% F). The polar vibrations' mean frequency, weighted by what each adds and taken over inverse squares, is 233 cm⁻¹.", "The lowest optical vibration's kinetic energy is 56% Fe and 44% F, and the highest one's 100% F.", "The structure's symmetry forbids piezoelectricity.", "For comparison, the crystal was relaxed again and calculated wholly in PBEsol, with a U of 3.5 eV on Fe. Its volume there is 0.1% larger. Its gap on the k-mesh is then 2.77 eV. That gives a mean electronic permittivity of 2.50 and a static one of 7.22, with the lowest vibration at 91 cm⁻¹. That relaxation, and any run in PBEsol with phonons or Berry phases, count in this record's times, but not in its values.", "The remaining notes are on the crystal's structure and ground state.", "The crystal lies 31 meV per atom above another structure of this formula, a measured one (COD 1000476) in space group R-3c.", "In its magnetic order, a distortion shifts atoms by up to 0.01 Å, which is averaged out in the structure that is given."]}, "run_times": {"this_property": ["r²SCAN+U finite-difference Γ-point phonons with their ground state (32 atoms, 36 k-points, spin-polarised): 21 min on 16 vCPUs (AMD EPYC).", "r²SCAN+U single point with Berry-phase polarisation, 13 runs (32 atoms, 48 k-points, spin-polarised): 2.3 to 5.3 min each on 16 vCPUs (AMD EPYC), summing to 59 min.", "HSE06 single point (32 atoms, 4 k-points, spin-polarised): 23 s on 16 vCPUs (AMD EPYC).", "HSE06 DFPT permittivity and Born charges with their ground state (32 atoms, 4 k-points, spin-polarised): 9.9 min on 32 vCPUs (AMD EPYC).", "PBEsol+U single point (32 atoms, 36 k-points, spin-polarised): 21 s on 4 vCPUs (AMD EPYC).", "PBEsol+U single point (32 atoms, 72 k-points, spin-polarised): 27 s on 16 vCPUs (AMD EPYC).", "PBEsol+U relaxation (32 atoms, 36 k-points, spin-polarised, 4 steps): 19 s on 16 vCPUs (AMD EPYC).", "PBEsol+U single point with band energies, 2 runs (32 atoms, 72 k-points, spin-polarised): 26 s (bands at 9 k-points) and 47 s (bands at 29 k-points) on 16 vCPUs (AMD EPYC).", "PBEsol+U DFPT Γ-point phonons, permittivity and Born charges with their ground state (32 atoms, 36 k-points, 144-point k-mesh for the field's response in a reduced basis, spin-polarised): 47 min on 16 vCPUs (AMD EPYC).", "Together these used 39 vCPU-hours."]}}